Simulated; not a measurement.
{"formula": "Ca7H12I2", "space_group": "P-6", "property": "spin–orbit splittings at the band edges", "method": {"name": "r²SCAN with spin–orbit coupling", "program": "dft", "known_error": "In our tests on 11 semiconductors with no atom heavier than tellurium, r²SCAN's split-off energies were typically 5% under the measured ones (in Carrier and Wei, arXiv:cond-mat/0403409), while its gaps are usually too narrow, and its spin splittings have had only one test against measurement (Sakano et al., arXiv:1205.3005)."}, "notes": ["The bands, and so the gap, were made self-consistent with spin–orbit coupling, with no atom moved.", "Coordinates of k are in the reciprocal axes of the conventional cell.", "The remaining notes are on the crystal's structure and ground state.", "The gap in r²SCAN is typically 20 to 30% too narrow, by our tests."], "structure": {"cell": {"a": 9.623, "c": 3.83}, "sites": [["Ca", "1a", 0, 0, 0], ["Ca", "3j", 0.3982, 0.0837, 0], ["Ca", "3k", 0.0947, 0.7171, 0.5], ["H", "3j", 0.1206, 0.2682, 0], ["H", "3j", 0.4178, 0.3598, 0], ["H", "3k", 0.0481, 0.4347, 0.5], ["H", "3k", 0.2079, 0.1056, 0.5], ["I", "1c", "1/3", "2/3", 0], ["I", "1f", "2/3", "1/3", 0.5]], "relaxed_in": "r²SCAN", "starting_structure": "a guess, made by putting other elements into another crystal's structure, and relaxing or resizing it with learned potentials"}, "values": {"r²SCAN_gap_without_the_coupling_eV": 3.68, "r²SCAN_gap_with_the_coupling_eV": 3.64, "valence_top_at": "near k = (0.44, 0.1, 0)", "conduction_bottom_at": "H", "valence_spin_splitting_meV": 18, "valence_spin_splitting_coefficient_α_eV_Å": 0.13, "conduction_spin_splitting_meV": 3}, "ground_state": {"method": "r²SCAN", "program": "dft", "energy_above_hull_meV_per_atom": 47, "magnetic_order": "none"}, "notes_on_the_results": {"notes": ["Without the coupling, neither edge is a threefold level that lies clear of the other bands, so no split-off energy is given.", "Spins at the valence edge: the band's two branches lie 18 meV apart. The edge lies 0.068 Å⁻¹ from M, where time reversal makes them meet, and 3.3 meV higher than the band there. Near M they part by 2αk, with a linear coefficient α of 0.13 eV Å across [2 1 0] and next to nothing along it. The spins mix Rashba's pattern with Dresselhaus's. Their component along any one axis makes up at most 51% of their squared length, with each direction of k weighted by its splitting squared. Rashba's pattern makes up 77% of the spins' squared length, with the same weights.", "Spins at the conduction edge: the band's two branches lie 2.8 meV apart. The edge is a valley away from the k-points at which time reversal makes them meet, so it has no linear coefficient."]}, "run_times": {"this_property": ["r²SCAN+SOC single point with band energies (21 atoms, 54 k-points, with a search for the band edges over many further k-points): 43 s on 16 vCPUs (Intel Xeon)."]}}